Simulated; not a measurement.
{"step": "Hf(HCl)(NH2)Cp2Cl* → Hf(NH2)Cp2Cl* + HCl*", "abbreviations": {"Cp": "cyclopentadienyl, C5H5"}, "face": "HfN(100)", "about": "Part of a network of reactions for the thermal atomic layer deposition of HfN on itself. The slab was cut from the crystal at rev-vdW-DF2's lattice (a = 4.529 Å), and is 6.9 Å thick, with its lowest 50% of atoms held and Hf and N outermost. In rev-vdW-DF2 it had the lowest surface energy of 6 endings with the film's own formula, of 6 low-index faces that aren't polar, each in its smallest cell. In rev-vdW-DF2's tests of this slab with Cl, CO and an adatom, a finer k-mesh than the energies' moved an energy of adsorption by up to 0.02 eV (1.1%), a wider cell (where the site was the same) by 0.01 eV (0.6%), and more held layers by 0.07 eV (3.0%), where the percentages are of those energies' mean size. Its low work function can bring the program's warning of density in the vacuum, but 7.5 Å more vacuum moved the energies of NH₃, NH₂ and Br by at most 0.001 eV (0.1% of their binding). Vibrations are taken on a rigid slab, so by the reduced mass the stretch of a bond to one of its N, other than H's, can be a quarter or more too low.", "method": "Plane-wave PAW DFT in our DFT code. rev-vdW-DF2 made the structures and vibrations, from starts that learned potentials proposed, and r²SCAN+rVV10, optB88-vdW and RPBE are single points on those structures. optB88-vdW is close kin to rev-vdW-DF2, so their agreement shows little, and RPBE has no dispersion, so it binds large fragments too weakly. A star marks what is adsorbed. Each fragment is alone in its cell on a clean face, where a film that grows is crowded and rough. Energies are electronic, with no zero-point energy unless they say so. The slab is Hf60N60, with its lowest 60 atoms held, in a cell of 1.54 nm² by 27.5 Å, with a dipole correction. Its k-mesh is 2×2 shifted for structures and 3×3 shifted for energies, which are extrapolated from a Gaussian smearing of 0.2 eV. Each energy had a search for lower electronic states. rev-vdW-DF2's also tested for a magnet, and the other methods have spin only where it found one. Wavenumbers are with the slab held still, so by the reduced mass the stretch of a bond to one of its atoms is too low, by up to about half where that atom is much the lighter. Reactants and products are each at their lowest found, and apart, from runs that aren't among those timed here. Atoms count as bonded within 1.22 times the sum of their covalent radii plus 0.1 Å, and hollows of different stacking aren't told apart.", "search": "The learned potential PET-MAD began 18 scans and 40 guesses with the bonds half made, and refined the lowest, which it also tried at 24 other places. Another learned potential climbed from 32 copies of the lowest tops. A second search began from a low pose of Hf(HCl)(NH2)Cp2Cl* that DFT had relaxed. DFT tried 5 of the lowest paths, and a lower one may exist. Moves between sites and conformers are taken to be faster than the step. One calculator jumped between all these structures, which is the likely cause of any warning on its trajectory's energy.", "known_errors": ["Against 15 barriers of small molecules on Ru, Rh, Ir and NiAl, derived from measurements (three are those of functionals that match molecular beams, one of them RPBE), the mean absolute error was 0.41 eV (46% of the mean size) in rev-vdW-DF2, 0.50 (55%) in r²SCAN+rVV10, 0.35 (39%) in optB88-vdW and 0.16 (18%) in RPBE. On average rev-vdW-DF2 put the 7 from the gas 0.56 eV (77%) too low, the 5 splittings on the surface 0.29 eV (31%) too low and the 3 recombinations 0.28 eV (22%) too high. In rev-vdW-DF2, 29 differences between them of over 0.2 eV (0.87 on average) were 58% off, and 86% had the right sign. So rev-vdW-DF2 missed our pass mark (0.2 eV and 25%, with differences under 50% off and 85% right in sign). RPBE met it. Trends between faces are barely tested. No measured case had a halogen, a precursor or a large ligand, or was on Mo or a silicide.", "In all 26 whole reactions that were checked against tabulated enthalpies (of metal halides, carbonyls and RuO₄), all four methods put the way from the gaseous precursor to the film too far uphill, by a mean 1.6 to 1.9 eV a molecule (47% to 57% of the mean size). Their spread doesn't show this error, and how it's shared among the steps is unknown.", "A random 162 steps were searched again on PET-MAD alone, about three times as hard and from another seed. In rev-vdW-DF2 its top was over 0.1 eV lower (about 14% of a typical barrier) in 24, and that much higher in 11. Only 10 of the lower ones were converged saddles that lead to the products, and those were at most 0.5 eV lower.", "As a test of the program alone, VASP made r²SCAN+rVV10 single points on the same structures for 1099 steps of smaller fragments without spin. Its barriers differed from our DFT code's by a mean 0.004 eV (0.6% of their mean size), and by at most 0.03."], "outcome": "On the lowest proposed path DFT couldn't converge this step's saddle, so the barrier is only an estimate, which may be too high or too low. The top is no stationary point: DFT relaxed it with its reacting coordinates held where PET-MAD's path was highest, and with springs on any other bond within the adsorbate that was about to part. ", "in_rev-vdW-DF2": {"apart": {"Hf(HCl)(NH2)Cp2Cl*": "Hf to 4 Hf and 1 N; C to 1 Hf (×5); Cl to 1 Hf; N to 1 Hf", "Hf(NH2)Cp2Cl*": "Hf to 4 Hf and 1 N; C to 1 Hf (×2); Cl to 1 Hf; N to 1 Hf"}, "at_the_top": {"bonds_to_the_slab_Å": {"Hf1–N(s)": [2.12], "Hf1–Hf(s)": [2.98, 3.02, 3.27, 3.35], "C4–Hf(s)": [2.83], "C6–Hf(s)": [2.36], "C8–Hf(s)": [2.74], "C16–Hf(s)": [2.37], "C18–Hf(s)": [2.75], "Cl24–Hf(s)": [2.67], "N25–Hf(s)": [2.28]}, "own_bonds_Å": {"C2–C4": 1.42, "Hf1–C6": 2.47, "C4–C6": 1.49, "Hf1–H7": 2.1, "C6–H7": 1.19, "C6–C8": 1.5, "C2–C10": 1.41, "C8–C10": 1.42, "C12–C14": 1.42, "Hf1–C16": 2.55, "C14–C16": 1.48, "Hf1–H17": 2.11, "C16–H17": 1.18, "C16–C18": 1.49, "C12–C20": 1.41, "C18–C20": 1.42, "Cl22–H23": 1.31, "Hf1–Cl24": 2.58, "Hf1–N25": 2.23}, "bader_charge_e": -1.91, "bader_charges_e": {"Hf1": 1.78, "C2": -0.12, "C4": -0.2, "C6": -0.46, "C8": -0.21, "C10": -0.12, "C12": -0.12, "C14": -0.18, "C16": -0.44, "C18": -0.21, "C20": -0.12, "Cl22": -0.34, "Cl24": -0.73, "N25": -1.33}, "work_function_eV": {"clean": 2.87, "with_it": 3.39}, "d_band_centre_of_the_bonded_atoms_when_clean_eV": 1.44, "largest_move_of_a_slab_atom_Å": 0.23}}, "notes": ["HCl* has no energy, as it relaxed to Cl* + H*.", "Whatever has over nine atoms other than H is in a wider cell than the rest. Each energy is taken against its own cell's clean slab.", "Past the top further bonds part, to give Hf(NH2)Cp2Cl* + Cl* + H*, so the path doesn't end at the equation's products, and any backward rate follows only from detailed balance.", "In RPBE the top lies below the reactants or the products, so the barrier is only the rise to the higher of those."], "doubts": ["Some of these results are doubtful; see the notes after them."], "notes_on_the_results": {"doubts": ["Hf(HCl)(NH2)Cp2Cl* has a ring that lies on the slab, and holds its Hf by only one carbon, so it's well on the way to splitting."]}, "run_times": ["a search for a fragment's poses with the learned potential PET-MAD (147 atoms): 2,081 s on 16 vCPUs (Intel Xeon).", "a search for a step's saddles with the learned potential PET-MAD, 2 runs (147 atoms): 1,435 to 2,809 s each on 16 vCPUs (AMD EPYC).", "rev-vdW-DF2 search for a saddle and its ends in our DFT code, with the learned potential PET-MAD choosing the steps, 4 runs (147 atoms): 3,057 to 19,646 s each on 16 vCPUs (AMD EPYC, Intel Xeon).", "rev-vdW-DF2 relaxation of a slab in our DFT code (120 atoms): 125 s on 16 vCPUs (AMD EPYC).", "a run of our DFT code that needed more memory, 2 runs (120 to 147 atoms): 345 to 812 s each on 16 vCPUs (AMD EPYC, Intel Xeon).", "rev-vdW-DF2 single point on a slab in our DFT code, with a search for lower electronic states, 2 runs (120 to 147 atoms): 745 to 1,102 s each on 32 vCPUs (AMD EPYC, Intel Xeon).", "r²SCAN+rVV10 single point on a slab in our DFT code, with a search for lower electronic states, 2 runs (120 to 147 atoms): 686 to 994 s each on 16 vCPUs (AMD EPYC, Intel Xeon).", "optB88-vdW single point on a slab in our DFT code, with a search for lower electronic states, 2 runs (120 to 147 atoms): 323 to 353 s each on 16 vCPUs (Intel Xeon).", "RPBE single point on a slab in our DFT code, with a search for lower electronic states, 2 runs (120 to 147 atoms): 149 to 226 s each on 16 vCPUs (AMD EPYC, Intel Xeon).", "rev-vdW-DF2 single point on a slab in our DFT code, with a search for lower electronic states (120 atoms): 122 s on 16 vCPUs (AMD EPYC).", "searches for saddles and their ends with a learned potential, and not DFT (147 atoms): 40 s on one shared H100.", "rev-vdW-DF2 relaxation of a held top in our DFT code, with the learned potential PET-MAD choosing the steps, 2 runs (147 atoms): 242 to 320 s each on 16 vCPUs (Intel Xeon).", "rev-vdW-DF2 force constants of an adsorbate by finite differences in our DFT code, 5 runs (147 atoms): 1,984 to 3,577 s each on 16 vCPUs (AMD EPYC, Intel Xeon)."]}